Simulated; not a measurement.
{"formula": "CsCdPdF5", "space_group": "Imma", "property": "spin–orbit splittings at the band edges", "method": {"name": "r²SCAN with spin–orbit coupling", "program": "dft", "known_error": "In our tests on 11 semiconductors with no atom heavier than tellurium, r²SCAN's split-off energies were typically 5% under the measured ones (in Carrier and Wei, arXiv:cond-mat/0403409), while its gaps are usually too narrow, and its spin splittings have had only one test against measurement (Sakano et al., arXiv:1205.3005)."}, "notes": ["The bands, and so the gap, were made self-consistent with spin–orbit coupling, with no atom moved.", "The crystal has an inversion, which with time reversal keeps every level twofold, so no band's spins are split.", "Coordinates of k are in the reciprocal axes of the conventional cell.", "The remaining notes are on the crystal's structure and ground state.", "In our tests on compounds of Rh, Ir, Pd, Pt or Au with oxygen or a halogen, the gap in r²SCAN was typically 30 to 50% narrower than HSE06's, which may itself be too wide."], "structure": {"cell": {"a": 6.645, "b": 7.973, "c": 10.79}, "sites": [["Cs", "4e", 0, 0.25, 0.6086], ["Cd", "4a", 0, 0, 0], ["Pd", "4c", 0.25, 0.25, 0.25], ["F", "4e", 0, 0.25, 0.9124], ["F", "16j", 0.2415, 0.0752, 0.3791]], "relaxed_in": "r²SCAN", "starting_structure": "a calculated one, made by putting other elements into a structure from the Materials Project or the Crystallography Open Database and relaxing it with the learned potential PET-OMat"}, "values": {"r²SCAN_gap_without_the_coupling_eV": 1.25, "r²SCAN_gap_with_the_coupling_eV": 1.24, "valence_top_at": "Γ", "conduction_bottom_at": "zone-boundary point k = (0, 0, 1)", "valence_spin_splitting_meV": 0, "valence_spin_splitting_coefficient_α_eV_Å": 0, "conduction_spin_splitting_meV": 0, "conduction_spin_splitting_coefficient_α_eV_Å": 0}, "ground_state": {"method": "r²SCAN", "program": "dft", "energy_above_hull_meV_per_atom": 20, "magnetic_order": "none"}, "notes_on_the_results": {"notes": ["Without the coupling, neither edge is a threefold level that lies clear of the other bands, so no split-off energy is given."]}, "run_times": {"this_property": ["r²SCAN+SOC single point with band energies (16 atoms, 45 k-points, with a search for the band edges over many further k-points): 12 s on 16 vCPUs (Intel Xeon)."]}}